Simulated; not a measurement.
{"formula": "YPu2F11", "space_group": "Ibam", "property": "altermagnetism and spin splitting", "method": {"name": "r²SCAN+U (U = 1 eV on Pu)", "program": "dft", "known_error": "Its classing of a given order agreed with a second analysis for all 137 antiferromagnets in our tests, so it is as sure as the calculated order and structure."}, "notes": ["The values leave out spin–orbit coupling.", "The remaining notes are on the crystal's structure and ground state.", "The moments on plutonium are the spins alone, without the orbital moment, which opposes the spin and is usually as large or larger. The real moments on plutonium, and their order, may be quite different, or they may vanish.", "With spin–orbit coupling a gap in r²SCAN+U is usually too narrow, so it needn't be nearer the real one than the gap without.", "r²SCAN+U can choose the wrong magnetic order, or give one to a crystal that really has none."], "structure": {"cell": {"a": 8.279, "b": 10.418, "c": 10.767}, "sites": [["Y", "4a", 0, 0, 0.25], ["Pu", "8j", 0.147, 0.318, 0], ["F", "4d", 0.5, 0, 0], ["F", "8j", 0.128, 0.7118, 0], ["F", "16k", 0.0897, 0.1724, 0.1404], ["F", "16k", 0.218, 0.0692, 0.3629]], "relaxed_in": "r²SCAN+U (U = 1 eV on Pu)", "starting_structure": "a calculated one from the Alexandria database"}, "values": {"is_altermagnet": false, "largest_spin_moment_within_a_sphere_μB": 3.5, "best_other_order_less_best_altermagnet_meV_per_magnetic_atom": -1.9}, "ground_state": {"method": "r²SCAN+U", "program": "dft", "energy_above_hull_meV_per_atom": 48, "magnetic_order": "antiferromagnetic"}, "notes_on_the_results": {"notes": ["In the calculated order, spins are opposed in all of the Pu–Pu pairs at 4.38 Å and in all at 4.51 Å. The real crystal's pattern can be another.", "It isn't an altermagnet, since an inversion takes one spin's atoms to the other's, which makes the two spins' bands the same at every k-point. Of the orders that were searched, the best altermagnet lies 1.9 meV per Pu higher. That compares the best order of each sort on the structure and k-points of the search's rougher runs, and so leaves out what each gains by relaxing."]}}